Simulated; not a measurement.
{"step": "cyclo[CH(SiH2)CHCHCHCH]* → cyclo[CH(SiH)CHCHCHCH]* + H*", "face": "ZrSi₂(021)", "about": "Part of a network of reactions for the thermal atomic layer deposition of ZrSi2 on itself. The slab was cut from the crystal at rev-vdW-DF2's lattice (a = 3.698, b = 14.789, c = 3.674 Å), and is 8.9 Å thick, with its lowest 56% of atoms held and Si outermost. In rev-vdW-DF2 it had the lowest surface energy, by only 2.8%, of 36 endings of 9 low-index faces that aren't polar, each in its smallest cell, at chemical potentials midway between those of the film's equilibria with its two neighbouring solids. In rev-vdW-DF2's tests of this slab with Cl, CO and an adatom, a finer k-mesh than the energies' moved an energy of adsorption by up to 0.02 eV (1.3%), a wider cell (where the site was the same) by 0.03 eV (2.3%), and more held layers by 0.10 eV (7.1%), where the percentages are of those energies' mean size. By rev-vdW-DF2's static energies this ending would take up more Si even at the film's Si-poor limit, so a lone fragment here binds to a face that would probably be partly covered.", "method": "Plane-wave PAW DFT in our DFT code. rev-vdW-DF2 made the structures and vibrations, from starts that learned potentials proposed, and r²SCAN+rVV10, optB88-vdW and RPBE are single points on those structures. optB88-vdW is close kin to rev-vdW-DF2, so their agreement shows little, and RPBE has no dispersion, so it binds large fragments too weakly. A star marks what is adsorbed. Each fragment is alone in its cell on a clean face, where a film that grows is crowded and rough. Energies are electronic, with no zero-point energy unless they say so. The slab is Zr18Si36, with its lowest 30 atoms held, in a cell of 0.92 nm² by 25 Å, with a dipole correction. Its k-mesh is 2×2 shifted for structures and 3×3 for energies, which are extrapolated from a Gaussian smearing of 0.2 eV. Each energy had a search for lower electronic states. rev-vdW-DF2's also tested for a magnet, and the other methods have spin only where it found one. Wavenumbers are with the slab held still, so by the reduced mass the stretch of a bond to one of its atoms is too low, by up to about half where that atom is much the lighter. Reactants and products are each at their lowest found, and apart, from runs that aren't among those timed here. Atoms count as bonded within 1.22 times the sum of their covalent radii plus 0.1 Å, and hollows of different stacking aren't told apart.", "search": "The learned potential PET-MAD began 18 scans and 40 guesses with the bonds half made, and refined the lowest, which it also tried at 24 other places. Another learned potential climbed from 32 copies of the lowest tops. DFT tried 4 of the lowest paths, and a lower one may exist. Moves between sites and conformers are taken to be faster than the step. One calculator jumped between all these structures, which is the likely cause of any warning on its trajectory's energy.", "known_errors": ["Against 15 barriers of small molecules on Ru, Rh, Ir and NiAl, derived from measurements (three are those of functionals that match molecular beams, one of them RPBE), the mean absolute error was 0.41 eV (46% of the mean size) in rev-vdW-DF2, 0.50 (55%) in r²SCAN+rVV10, 0.35 (39%) in optB88-vdW and 0.16 (18%) in RPBE. On average rev-vdW-DF2 put the 7 from the gas 0.56 eV (77%) too low, the 5 splittings on the surface 0.29 eV (31%) too low and the 3 recombinations 0.28 eV (22%) too high. In rev-vdW-DF2, 29 differences between them of over 0.2 eV (0.87 on average) were 58% off, and 86% had the right sign. So rev-vdW-DF2 missed our pass mark (0.2 eV and 25%, with differences under 50% off and 85% right in sign). RPBE met it. Trends between faces are barely tested. No measured case had a halogen, a precursor or a large ligand, or was on Mo or a silicide.", "A random 162 steps were searched again on PET-MAD alone, about three times as hard and from another seed. In rev-vdW-DF2 its top was over 0.1 eV lower (about 14% of a typical barrier) in 24, and that much higher in 11. Only 10 of the lower ones were converged saddles that lead to the products, and those were at most 0.5 eV lower.", "As a test of the program alone, VASP made r²SCAN+rVV10 single points on the same structures for 1099 steps of smaller fragments without spin. Its barriers differed from our DFT code's by a mean 0.004 eV (0.6% of their mean size), and by at most 0.03."], "outcome": "The top is a saddle that was converged on DFT's forces, with a negative curvature along its mode. DFT relaxations from its two sides gave the structures before and after it. Those could stop at 0.05 eV/Å, so either may be a shelf and no true minimum.", "top_above_the_reactants_eV": {"rev-vdW-DF2": 0.54, "r²SCAN+rVV10": 0.61, "optB88-vdW": 0.58, "RPBE": 0.56, "range": "0.07 eV, 12% of their mean size (0.07 eV without RPBE)"}, "reaction_energy_eV": {"rev-vdW-DF2": -0.28, "r²SCAN+rVV10": -0.35, "optB88-vdW": -0.23, "RPBE": -0.3, "range": "0.12 eV, 41% of their mean size (0.12 eV without RPBE)", "signs": "agree"}, "rates": {"about": "By transition-state theory, at kT/h over the highest in free energy of the top and the two sides, with no tunnelling, diffusion or count of equivalent paths. Where two fragments meet, a constant is per site, and is to be multiplied by both coverages. The adsorbate's atoms vibrate harmonically on a rigid slab, with imaginary modes and those under 50 cm⁻¹ raised to that, which understates the entropy of what is loosely bound.", "°C": [200, 300, 400], "forward": {"rev-vdW-DF2_zero_point_change_to_the_top_eV": -0.1, "rev-vdW-DF2_prefactor_over_the_top_at_300_°C_per_s": "8.5e+12", "log10_rate_constant_per_s": {"rev-vdW-DF2": [8.2, 9.1, 9.7], "r²SCAN+rVV10": [7.4, 8.4, 9.1], "optB88-vdW": [7.8, 8.7, 9.4], "RPBE": [8.0, 8.9, 9.5], "range": [0.8, 0.7, 0.6], "range_without_RPBE": [0.8, 0.7, 0.6]}}, "backward": {"rev-vdW-DF2_zero_point_change_to_the_top_eV": -0.09, "rev-vdW-DF2_prefactor_over_the_top_at_300_°C_per_s": "1.8e+13", "log10_rate_constant_per_s": {"rev-vdW-DF2": [5.4, 6.9, 7.9], "r²SCAN+rVV10": [3.9, 5.6, 6.8], "optB88-vdW": [5.5, 6.9, 7.9], "RPBE": [4.9, 6.5, 7.5], "range": [1.6, 1.3, 1.1], "range_without_RPBE": [1.6, 1.3, 1.1]}}}, "in_rev-vdW-DF2": {"apart": {"cyclo[CH(SiH2)CHCHCHCH]*": "Si to 1 Si and 1 Zr; H to 1 Zr (×2); C to 1 Si; C to 1 Si and 1 Zr", "H*": "H to 1 Si and 1 Zr", "cyclo[CH(SiH)CHCHCHCH]*": "Si to 2 Si and 1 Zr; C to 1 Si (×2)"}, "along_the_path": {"before": {"eV_against_the_top_on_the_structures_mesh": -0.55, "parting_Si1–H3_Å": 1.56, "bonded": "Si to 1 Si and 1 Zr; H to 1 Zr (×2); C to 1 Si; C to 1 Si and 1 Zr"}, "top": {"eV_against_the_top_on_the_structures_mesh": 0.0, "parting_Si1–H3_Å": 2.22, "bonded": "Si to 1 Si and 1 Zr; H to 1 Si and 1 Zr; C to 1 Si; C to 1 Si and 1 Zr; H to 1 Zr"}, "after": {"eV_against_the_top_on_the_structures_mesh": -0.13, "parting_Si1–H3_Å": 3.06, "bonded": "Si to 1 Si and 1 Zr; H to 1 Si and 2 Zr; C to 1 Si; C to 1 Si and 1 Zr; H to 1 Zr"}}, "at_the_top": {"bonds_to_the_slab_Å": {"Si1–Si(s)": [2.35], "Si1–Zr(s)": [2.7], "H3–Si(s)": [1.78], "H3–Zr(s)": [2.01], "C10–Si(s)": [2.06], "C12–Si(s)": [2.07], "C12–Zr(s)": [2.58], "H13–Zr(s)": [2.28]}, "own_bonds_Å": {"Si1–H2": 1.5, "Si1–C4": 1.95, "C4–C6": 1.5, "C6–C8": 1.36, "C8–C10": 1.45, "C4–C12": 1.53, "C10–C12": 1.49}, "bader_charge_e": -1.22, "bader_charges_e": {"Si1": 1.17, "C4": -0.56, "C6": -0.04, "C8": -0.02, "C10": -0.38, "C12": -0.5}, "work_function_eV": {"clean": 4.95, "with_it": 4.13}, "d_band_centre_of_the_bonded_atoms_when_clean_eV": 1.31, "largest_move_of_a_slab_atom_Å": 0.15, "wavenumbers_cm-1": "226i 82 123 147 180 225 262 291 330 406 515 530 587 610 713 726 755 793 809 887 900 927 995 1009 1020 1073 1097 1142 1178 1256 1269 1336 1520 2091 2702 2849 3014 3102 3123", "structure_Å": "Si1 0.00 0.00 1.20; H2 -0.38 -0.80 2.41; H3 -2.13 -0.21 0.61; C4 1.18 1.36 1.95; H5 0.47 1.90 2.61; C6 2.29 0.73 2.71; H7 2.13 -0.10 3.40; C8 3.49 1.28 2.41; H9 4.46 0.97 2.82; C10 3.33 2.35 1.44; H11 3.95 3.25 1.45; C12 1.89 2.41 1.07; H13 1.45 3.44 1.10; Zr(s) -1.29 0.29 -1.15; Si(s) 1.05 -1.27 -0.46; Si(s) -3.82 -0.20 0.05; Si(s) 3.06 1.79 -0.52; Zr(s) 0.78 3.31 -1.08"}}, "run_times": ["a search for a fragment's poses with the learned potential PET-MAD (67 atoms): 685 s on 16 vCPUs (Intel Xeon).", "a search for a step's saddles with the learned potential PET-MAD (67 atoms): 707 s on 16 vCPUs (AMD EPYC).", "rev-vdW-DF2 search for a saddle and its ends in our DFT code, with the learned potential PET-MAD choosing the steps, 2 runs (67 atoms): 186 to 348 s each on 16 vCPUs (AMD EPYC).", "rev-vdW-DF2 relaxation of a slab in our DFT code (54 atoms): 18 s on 16 vCPUs (AMD EPYC).", "rev-vdW-DF2 single point on a slab in our DFT code, with a search for lower electronic states, 3 runs (54 to 67 atoms): 11 to 251 s each on 16 vCPUs (AMD EPYC, Intel Xeon).", "r²SCAN+rVV10 single point on a slab in our DFT code, with a search for lower electronic states, 2 runs (54 to 67 atoms): 101 to 105 s each on 16 vCPUs (AMD EPYC, Intel Xeon).", "optB88-vdW single point on a slab in our DFT code, with a search for lower electronic states, 2 runs (54 to 67 atoms): 50 s each on 16 vCPUs (Intel Xeon).", "RPBE single point on a slab in our DFT code, with a search for lower electronic states, 2 runs (54 to 67 atoms): 16 to 32 s each on 16 vCPUs (AMD EPYC, Intel Xeon).", "searches for saddles and their ends with a learned potential, and not DFT (67 atoms): 22 s on one shared H100.", "rev-vdW-DF2 force constants of an adsorbate by finite differences in our DFT code, 3 runs (67 atoms): 434 to 674 s each on 16 vCPUs (AMD EPYC, Intel Xeon)."]}